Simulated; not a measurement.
{"formula": "CuBr2", "space_group": "C2/m", "property": "relaxed structure and formation energy", "method": {"name": "r²SCAN+rVV10", "program": "dft", "known_error": "On crystals of molecules or chains in our tests, it missed measured formation enthalpies by 0.07 eV per atom and volumes by 3% on average. Its competing phases and elements may have used any of our builds. Put on one zero, their energies agreed within 0.13 meV per atom in nine of ten, but about one magnetic run in fifty ended in another state."}, "notes": ["The hull is built from a list of measured and predicted phases of these elements, in the same method. Most of those were relaxed by a learned potential and then loosely by DFT, which in a few left the potential's cell as it was.", "In our tests the cohesive energies of 22 transition metals missed by 0.4 eV per atom on average, and a compound carries its elements' errors in proportion.", "A label such as Br1 counts that element's sites, in the structure's order.", "A crystal with this formula and space group has been made, but this one began from another, predicted structure, and needn't have the same arrangement of atoms.", "The formation energy is relative to fcc Cu and solid Br₂.", "r²SCAN binds monovalent Cu in halides too weakly against divalent Cu and the metal, by 0.3 to 0.5 eV for each Cu atom in our tests against measurement. So it makes the real CuCl, CuBr and CuI unstable, and halides with less Cu too stable.", "Its gap is called direct or indirect in the zone of the magnetic cell, which is twice as large as the crystal's primitive cell and folds its bands.", "Without a U, the gap in r²SCAN+rVV10 of a compound with moments on an open d shell can be several times too narrow.", "r²SCAN+rVV10 can choose the wrong magnetic order, or give one to a crystal that really has none."], "structure": {"cell": {"a": 13.17, "b": 3.489, "c": 9.089, "beta": 132.52}, "sites": [["Cu", "4i", 0.2048, 0, 0.274], ["Br", "4i", 0.1881, 0, 0.7613], ["Br", "4i", 0.4221, 0, 0.7229]], "relaxed_in": "r²SCAN+rVV10", "before_relaxation": {"source": "a calculated one from the Alexandria database", "space_group": "C2/m", "cell": {"a": 14.038, "b": 3.486, "c": 10.032, "beta": 128.39}, "sites": [["Cu", "4i", 0.2063, 0, 0.2739], ["Br", "4i", 0.1866, 0, 0.7503], ["Br", "4i", 0.4087, 0, 0.7152]]}}, "values": {"formation_energy_eV_per_atom": -0.396, "energy_above_hull_meV_per_atom": 26, "cohesive_energy_eV_per_atom": 2.76, "band_gap_eV": 0.32, "gap_is_direct": false, "least_direct_gap_eV": 0.94, "density_g_per_cm3": 4.82, "volume_Å3_per_atom": 25.65, "magnetic_order": "antiferromagnetic", "kind_of_order_is_decided_in_this_method": true, "net_moment_μB_per_formula_unit": 0.0, "dimensions_of_bonding": 1, "is_polar": false, "nearest_neighbours_Å": {"Cu–Br": 2.4}, "neighbours": {"Cu": "5 Br (2 at 2.40, 2 at 2.43 and 1 at 3.01 Å) [CuBr₅ square pyramid]", "Br1": "2 Cu at 2.40 Å (93° apart)", "Br2": "3 Cu (2 at 2.43 and 1 at 3.01 Å, the nearest two 92° apart)"}, "shortest_distances_of_other_pairs_Å": {"Cu–Cu": 3.49}, "lowest_mixture_of_other_formulas": [{"formula": "Cu2Br3", "space_group": "Imm2", "share_of_atoms": 0.556, "formation_energy_eV_per_atom": -0.388, "structure_is_from": "OQMD"}, {"formula": "CuBr3", "space_group": "P-1", "share_of_atoms": 0.444, "formation_energy_eV_per_atom": -0.27, "structure_is_from": "Alexandria"}], "energy_above_that_mixture_meV_per_atom": -60}, "measured": ["Measured on CuBr2 (phase not stated): density 4.71 g/cm³ (monoclinic crystals).", "Measured on CuBr2 (monoclinic, C2/m): density 4.77 g/cm³ (298 K).", "Measured on CuBr2 (monoclinic, C2/m): formation enthalpy -141.8 kJ/mol, or -0.4899 eV/atom.", "Measured on CuBr2 (monoclinic, C2/m): formation enthalpy -141.8 kJ/mol."], "notes_on_the_results": {"notes": ["DFT reaches this structure both by itself and after a learned potential has taken the relaxation's first steps. No distortion of lower symmetry was looked for, except any that an order of spins or orbitals brings, so the crystal may be unstable against one.", "Through its 5 Br, Cu shares edges with 4 Cu.", "The strongest bonds, judged by their lengths, form chains, and the shortest contact between those is Br–Br at 3.71 Å.", "The crystal lies 26 meV per atom above another structure of this formula, a measured one (COD 8101226) in space group C2/m too but with its atoms arranged differently. That structure has a formation energy of −0.422 eV per atom and 25.2 Å³ per atom, and is listed with 3 atoms in its primitive cell. On its own mesh of k-points, that structure's gap is 0.7 eV in r²SCAN+rVV10 (a full calculation may find another magnetic order, and a gap that differs by about 1 eV)."]}, "run_times": {"relaxation_and_ground_state": ["The learned potential PET-MAD, first guess at the structure, which DFT may not use (6 atoms): 13 s on 4 vCPUs (AMD EPYC).", "r²SCAN+rVV10 single point, 10 runs (6 atoms): from 12 s (135 k-points, spin-polarised, light settings) to 25 s (144 k-points, spin-polarised, light settings) on 4 vCPUs (Intel Xeon), summing to 2.8 min.", "r²SCAN+rVV10 single point, 14 runs (spin-polarised): from 3 s (12 atoms, 80 k-points, light settings) to 14 s (6 atoms, 320 k-points) on 16 vCPUs, summing to 1.9 min.", "r²SCAN+rVV10 relaxation, 6 runs (spin-polarised): from 8 s (6 atoms, 288 k-points, 2 steps) to 40 s (12 atoms, 324 k-points, 6 steps) on 16 vCPUs, summing to 2.1 min.", "r²SCAN+rVV10 single point with band energies, 3 runs (12 atoms, 324 k-points, spin-polarised): from 22 s (bands at 15 k-points) to 68 s (bands at 148 k-points) on 16 vCPUs (Intel Xeon), summing to 2.0 min.", "Together these used 1.8 vCPU-hours."]}}